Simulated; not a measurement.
{"formula": "AgInO2", "space_group": "P6_3/mmc", "property": "surface energy and band edges", "of": {"face": "(1 1 -2 0)", "termination": "AgInO2, with AgInO2 at 1.64 Å beneath it as cut"}, "method": {"name": "r²SCAN on a slab, with HSE06 for the band edges that are marked so", "program": "dft", "known_error": "In our tests on ten faces, ionisation energies were on average 0.4 eV off in HSE06 and 0.8 in r²SCAN, and up to 1.1 and 1.7 too low (MgO), and seven faces' affinities 0.3 and 0.4 eV off on average, and up to 0.9 and 1.2; the surface energy is untested."}, "notes": ["The cut breaks 11.1 In–O (2.18 Å) bonds per nm², for the two new faces together.", "The slab is bare and stoichiometric. A learned potential (PET-OMat) chose its cut and starting positions, from which r²SCAN relaxed it, with its middle held. A reconstruction may have been missed.", "The remaining notes are on the crystal's structure and ground state.", "r²SCAN puts Cu's and Ag's filled d levels too high, so such a compound's gap is typically 0.8 to 1.5 eV too narrow, and can close."], "structure": {"cell": {"a": 3.284, "c": 12.636}, "sites": [["Ag", "2c", "1/3", "2/3", 0.25], ["In", "2a", 0, 0, 0], ["O", "4f", "1/3", "2/3", 0.0851]], "relaxed_in": "r²SCAN", "starting_structure": "a calculated one from the Open Quantum Materials Database", "slab": {"atoms": 88, "thickness_A": 18.1, "surface_cell": {"a": 5.69, "b": 12.64, "gamma": 90.0}}}, "values": {"surface_energy_J_per_m2": 1.03, "ionisation_energy_eV": 5.21, "electron_affinity_eV": 4.45, "ionisation_energy_hse06_eV": 5.78, "electron_affinity_hse06_eV": 4.13, "gap_at_face_eV": 0.75, "tensile_surface_stress_averaged_over_directions_N_per_m": 0.3, "outer_atoms_move_out_from_slab_middle_A": {"In": -0.15, "Ag": -0.2, "O": 0.01}}, "ground_state": {"method": "r²SCAN", "program": "dft", "energy_above_hull_meV_per_atom": 0, "magnetic_order": "none"}, "run_times": {"this_property": ["The learned potential PET-OMat, first guess at the structure, which DFT may not use (8 atoms): 10 s on 4 vCPUs (AMD EPYC).", "The learned potential PET-OMat, screening and relaxations of candidate slabs, 3 runs (at most 128 atoms): from 38 s (1 face) to 7.5 min (13 faces) on 16 vCPUs (AMD EPYC), summing to 8.8 min.", "r²SCAN relaxation in a fixed cell, 6 runs (cell with vacuum): from 21 s (32 atoms, 14 k-points, 5 steps) to 83 s (120 atoms, 6 k-points, 4 steps) on 16 vCPUs (AMD EPYC), summing to 4.0 min.", "r²SCAN single point, 7 runs (cell with vacuum): from 19 s (80 atoms, 4 k-points) to 90 s (120 atoms, 12 k-points) on 16 vCPUs, summing to 4.4 min.", "r²SCAN single point, 5 runs: from 9 s (8 atoms, 384 k-points) to 38 s (56 atoms, 6 k-points, cell with vacuum) on 4 vCPUs (AMD EPYC), summing to 1.9 min.", "r²SCAN single point with band energies, 3 runs (cell with vacuum): from 39 s (48 atoms, 27 k-points, bands at 23 k-points) to 2.8 min (120 atoms, 12 k-points, bands at 14 k-points) on 16 vCPUs (AMD EPYC), summing to 4.7 min.", "r²SCAN single point with band energies, 2 runs (8 atoms, bands at 1 k-point): 6 s (192 k-points) and 6 s (243 k-points) on 4 vCPUs (AMD EPYC).", "HSE06 single point with band energies (8 atoms, 192 k-points, bands at 3 k-points): 19 s on 16 vCPUs (AMD EPYC).", "HSE06 single point, 3 runs (cell with vacuum): from 61 s (32 atoms, 10 k-points) to 3.4 min (80 atoms, 4 k-points) on 16 vCPUs (AMD EPYC), summing to 6.6 min.", "Together these used 7.8 vCPU-hours.", "These runs were for 3 cuts of its faces together."]}}